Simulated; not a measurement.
{"formula": "Ba2SnOF6", "space_group": "Cc", "property": "Seebeck coefficient against doping and temperature", "of": {"carriers": "electrons"}, "method": {"name": "Boltzmann equation at a constant relaxation time, on r²SCAN's bands with spin–orbit coupling", "program": "The DFT code and BoltzTraP2 26.3.1", "known_error": "In our only tests with gaps over 1 eV in r²SCAN, on three oxides and TiCoSb, whose gaps reach 2.2 eV, it fell short of all 14 measured coefficients, typically by a third."}, "notes": ["BoltzTraP2 interpolated the bands from 101 k-points that symmetry leaves distinct, and misses further points near the edges by about 1 meV.", "Each mass is that of one parabolic band with as many electrons and the same conductivity or Seebeck coefficient.", "The values without an axis are for grains of all orientations side by side. In so low a symmetry the axes are the conductivity's principal ones, which are found anew at each doping and temperature.", "While one sign of carrier conducts, the coefficient depends on how the relaxation time changes with energy, and not on its length. The second set of values has scattering in proportion to the density of states, which in doped crystals missed measurements by more, nearly always falling short, and sometimes had the wrong sign.", "The highest power factor is sought among the dopings of 10¹⁷ to 10²¹ per cm³ that give the coefficient the carriers' own sign, and leave the Fermi level within 0.5 eV of the gap.", "Doping only moves the Fermi level in the static crystal's bands, which is crude at 10²¹ per cm³. Phonon drag and polarons are left out, and whether the crystal can be so doped or so heated isn't calculated.", "The remaining notes are on the crystal's structure and ground state.", "The gap of a halide in r²SCAN is typically 25 to 35% too narrow, by our tests."], "values": {"net_doping_per_cm3": [1e+18, 1e+19, 1e+20, 1e+21], "seebeck_coefficient_microvolt_per_K": {"300 K": [-447, -254, -93, -25], "600 K": [-539, -342, -160, -49], "900 K": [-595, -397, -208, -71]}, "seebeck_coefficient_with_scattering_by_density_of_states_microvolt_per_K": {"300 K": [-395, -206, -60, 5], "600 K": [-485, -289, -112, -5], "900 K": [-535, -338, -151, -22]}, "seebeck_coefficient_by_axis_microvolt_per_K": {"best conducting": {"300 K": [-449, -256, -96, -34], "600 K": [-545, -348, -167, -67], "900 K": [-607, -410, -222, -95]}, "second": {"300 K": [-446, -252, -91, -14], "600 K": [-534, -338, -154, -26], "900 K": [-584, -387, -196, -41]}, "third": {"300 K": [-445, -252, -91, -15], "600 K": [-534, -338, -154, -28], "900 K": [-585, -387, -196, -39]}}, "conductivity_over_relaxation_time_1e18_per_ohm_m_s": {"300 K": [0.04, 0.39, 3.8, 27], "600 K": [0.037, 0.37, 3.6, 26], "900 K": [0.035, 0.35, 3.3, 25]}, "conductivity_over_relaxation_time_by_axis_1e18_per_ohm_m_s": {"best conducting": {"300 K": [0.05, 0.5, 4.9, 43], "600 K": [0.049, 0.49, 4.8, 43], "900 K": [0.047, 0.47, 4.6, 43]}, "second": {"300 K": [0.035, 0.34, 3.2, 19], "600 K": [0.032, 0.32, 3.0, 17], "900 K": [0.029, 0.29, 2.7, 16]}, "third": {"300 K": [0.034, 0.34, 3.2, 19], "600 K": [0.032, 0.31, 3.0, 17], "900 K": [0.028, 0.28, 2.7, 16]}}, "fermi_level_above_the_conduction_band_bottom_eV": {"300 K": [-0.07, 0.0, 0.1, 0.42], "600 K": [-0.19, -0.07, 0.08, 0.41], "900 K": [-0.34, -0.16, 0.04, 0.39]}, "conductivity_mass_in_electron_masses": {"300 K": [0.71, 0.71, 0.75, 1.1], "600 K": [0.75, 0.76, 0.79, 1.1], "900 K": [0.81, 0.81, 0.84, 1.1]}, "seebeck_mass_in_electron_masses": {"300 K": [0.7, 0.7, 0.71, 0.82], "600 K": [0.71, 0.71, 0.72, 0.83], "900 K": [0.73, 0.73, 0.74, 0.82]}, "highest_power_factor_over_relaxation_time_1e10_W_per_m_K2_s": {"300 K": 3.4, "600 K": 9.3, "900 K": 16}, "doping_at_that_power_factor_per_cm3": {"300 K": 5e+19, "600 K": 1e+20, "900 K": 3e+20}, "seebeck_coefficient_at_that_power_factor_microvolt_per_K": {"300 K": -131, "600 K": -137, "900 K": -141}, "gap_of_these_bands_eV": 4.92}, "structure": {"cell": {"a": 11.584, "b": 9.526, "c": 7.206, "beta": 126.39}, "sites": [["Ba", "4a", 0, 0.1172, 0], ["Ba", "4a", 0.2077, 0.3252, 0.6569], ["Sn", "4a", 0.3835, 0.0018, 0.5587], ["O", "4a", 0.3818, 0.0805, 0.8071], ["F", "4a", 0.0113, 0.1416, 0.379], ["F", "4a", 0.0715, 0.4003, 0.1879], ["F", "4a", 0.1883, 0.0905, 0.8976], ["F", "4a", 0.2838, 0.1834, 0.3826], ["F", "4a", 0.3218, 0.4603, 0.0492], ["F", "4a", 0.4918, 0.1723, 0.2355]], "relaxed_in": "r²SCAN", "starting_structure": "a guess, made by putting other elements into another crystal's structure, and relaxing or resizing it with learned potentials"}, "ground_state": {"method": "r²SCAN", "program": "dft", "energy_above_hull_meV_per_atom": 4, "magnetic_order": "none"}, "notes_on_the_results": {"notes": ["The bands have a gap of 4.92 eV, against a gap of 4.92 eV without spin–orbit coupling.", "Within 0.3 eV of their bottom, the conduction bands have minima at Γ (one valley)."]}, "run_times": {"this_property": ["r²SCAN+SOC single point with band energies, 3 runs (20 atoms, 32 k-points): from 27 s (bands at 24 k-points) to 61 s (bands at 80 k-points) on 16 vCPUs (AMD EPYC), summing to 2.0 min.", "BoltzTraP2, band interpolation and Boltzmann transport (20 atoms, 30 bands, 101 irreducible k-points): 11 s on 4 vCPUs (AMD EPYC).", "BoltzTraP2, band interpolation and search for valleys (20 atoms, 30 bands, 101 irreducible k-points): 3 s on 4 vCPUs (AMD EPYC).", "Together these used 33 vCPU-minutes."]}}